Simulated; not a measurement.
{"formula": "LaFe", "space_group": "R-3m", "property": "optical response and colour of a metal", "method": {"name": "r²SCAN+rVV10", "program": "dft", "known_error": "In our tests on 21 metals, its reflectance near 633 nm missed the measured one by 4 percentage points in the median, but by 19 to 28 in copper, TiN and AuAl₂, and in an earlier test by 38 in VN."}, "notes": ["The spectrum is that of independent particles, without local fields or spin–orbit coupling. The free electrons' damping isn't calculated, but taken as 0.1 eV. The transitions between bands are smeared by 0.1 eV, and their lifetimes, which would smooth peaks and dips, are left out.", "A reflectance is a flat surface's at normal incidence, and the colour is that of its mirror reflection in daylight. They and ε are means over polarisations. The film is free-standing and has that mean ε, and the sunlight is AM1.5G. The sphere is far smaller than the wavelength, and a value for a range is a mean over photon energy. The dip is the lowest clear local minimum from 390 to 750 nm, and its place is only rough.", "These are the figures of the magnetic order that is given, and can change much with that order. The plasma energy and colour can be far off if the moments are false. r²SCAN+rVV10 misplaces the f levels of La, so the transitions from or to them are unreliable.", "The lowest plasmon is taken as the first energy at which ε₁ rises through zero with an ε₂ under 2, or under 5 if that zero is sharp. The strongest peak of energy loss can lie far higher. Over 8 eV ε₁ often grazes zero, so the plasmon can be many eV wide, and another zero could have counted. Its energy hasn't been tested against measurement.", "The remaining notes are on the crystal's structure and ground state.", "r²SCAN puts the magnetic metals Cr, Fe and Co too low in energy beside many of their compounds, so one that has been made can seem unstable, most of all where that element is among its competing phases.", "r²SCAN+rVV10 can give a metal moments that are too large, or that the real one lacks, and can choose the wrong order."], "caution": "The crystal's structure or ground state is in some doubt; see the notes after the results.", "values": {"unscreened_plasma_energy_of_free_electrons_eV": 2.25, "least_unscreened_plasma_energy_over_polarisations_eV": 1.75, "polarisation_of_plasmon_and_onset": "across c", "lowest_plasmon_eV": 9.93, "interband_onset_eV": null, "reflectance_percent": {"450 nm": 56, "550 nm": 58, "633 nm": 57, "650 nm": 58}, "permittivity_at_633_nm": {"ε1": -1.8, "ε2": 22}, "dip_in_reflectance": {"wavelength_nm": 580, "reflectance_percent": 54}, "interband_ε2": {"0.5 eV": 85, "0.75 eV": 52, "1 eV": 42, "1.25 eV": 29, "1.5 eV": 25, "2 eV": 21, "3 eV": 13, "5 eV": 6.0}, "plasmonic_quality_−ε1/ε2_at_633_nm": 0.08, "colour_CIELAB": {"L*": 80, "a*": -3, "b*": 0, "C*": 3}, "sunlight_absorbed_by_an_opaque_piece_percent": 40, "daylight_through_a_10_nm_film_percent": 20, "width_of_hyperbolic_range_eV": 0.0, "absorption_of_a_small_sphere_in_water_um2_per_um3": {"400 to 700 nm": 15, "700 to 1350 nm": 4.8}, "mean_interband_ε2_from_800_to_2500_nm": 43}, "structure": {"cell": {"a": 4.206, "c": 19.065}, "sites": [["La", "6c", 0, 0, 0.0963], ["Fe", "6c", 0, 0, 0.3234]], "relaxed_in": "r²SCAN+rVV10", "starting_structure": "a calculated one from the Alexandria database"}, "ground_state": {"method": "r²SCAN+rVV10", "program": "dft", "energy_above_hull_meV_per_atom": 224, "magnetic_order": "antiferromagnetic"}, "notes_on_the_results": {"notes": ["The free electrons' plasma energy is 2.25 eV (2.5 across c and 1.8 along c). The plasmon is given for light polarised across c, where the crystal conducts best. With the transitions between bands, the lowest plasmon lies at 9.93 eV, where that polarisation's ε₁ rises through zero and ε₂, with the free electrons' part, is 1.2.", "For light polarised across c, the ε₂ of the transitions between bands is already over 1 at 0.3 eV, the lowest energy that is looked at, so no onset is given. A clear window, in which it stays under 1 just above the plasmon, is looked for only where the plasmon lies under 5 eV.", "At 633 nm, by axis, ε is −3.4 + 20i across c and 1.4 + 24i along c.", "The absorption of a small sphere of it in water has no strong, clear peak between 0.5 and 5 eV, but rises to 84 μm² per μm³ by 5 eV. The sphere's plasmon needs ε₁ near −3.5 and a small ε₂.", "From 0.41 eV to 2.30 eV, ε₁ is negative for one polarisation and positive for another. But to count as hyperbolic it has to be larger in size than ε₂ in both, and no such range is 0.05 eV wide. Within that stretch it comes nearest at 1.28 eV, where ε is −9.6 + 29i across c and 8.5 + 26i along c.", "The remaining notes are on the crystal's structure and ground state.", "The crystal's relaxation moved far from the starting structure.", "The crystal's strongest bonds, judged by their lengths, formed layers before its relaxation, and now form a three-dimensional network."]}, "run_times": {"this_property": ["r²SCAN+rVV10 single point with independent-particle optics (8 atoms, 1,323 k-points, 178 bands, k·p interpolation between the k-points, spin-polarised): 1.9 min on 16 vCPUs (AMD EPYC)."]}}